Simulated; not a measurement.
{"formula": "Sr2Mn3Sb2O2", "space_group": "I4/mmm", "property": "lattice thermal conductivity", "of": {"temperature_K": 300}, "method": {"name": "the phonons' Boltzmann equation with three-phonon, four-phonon and isotope scattering but none by electrons or spins, and wave-like tunnelling between branches, on forces from r²SCAN", "program": "The DFT code, phono3py 4.13 and FourPhonon 1.3, with our own scripts for the force constants", "known_error": "In our test on six metals, against the lattice's part in published calculations that have the electrons' scattering, three came within 15% and three were about 2 to 4 times too high, and four carbides and nitrides that we checked for their high values were 4 to 9 times too high."}, "notes": ["The crystal is taken as perfectly ordered, and any mixing of its elements on one kind of site, as in a solid solution, would usually lower the conductivity, and greatly if their masses differ widely.", "The conductivity is a mean over directions, for the perfect lattice as it is at 0 K, whether or not that survives to this temperature.", "The force constants were fitted to the forces in 46 randomly displaced supercells, without the long-range forces of Born charges, which need a gap.", "In r²SCAN the crystal has no gap, or one of under 0.1 eV. Heat that electrons carry, which is most of a good metal's, is left out, and so is their scattering of phonons. In our test, InAs, InSb and black phosphorus, whose calculated gaps are under 0.1 eV, came within 13% of their measured conductivities. Cu, TiC and θ-TaN came within 15% of the lattice's part in published calculations that have that scattering, but W was 4 times as high. Al was about 2 to 3.5 times as high as published even without it. TiN, HfN, TaC and NbC, which were checked for their high values, were 4 to 9 times as high as published lattice parts.", "The strongest bonds set the cubic forces' share, which says little of a loosely held atom.", "The carriers' medians are weighted by the heat that each mode carries, and that of the free path needn't be the product of the other two. These medians follow whichever modes still carry the heat, so more scattering can raise them.", "The carriers' speed along a direction is only its part that way, and the figures that name no direction are of the mean.", "Branches are counted from the lowest at each wavevector.", "The phonons' mesh has 1,014 wavevectors, and a listed mode's share of the heat is that of all its equivalent wavevectors together. The modes nearest Γ also stand for the longer waves that the mesh misses, so their shares, and those of the lowest frequencies, depend on the mesh.", "Tunnelling between branches is in the conductivity, and is left out of the shares of the heat and of the medians.", "The grains' walls are taken to scatter every phonon. The values by axis within one grain have the bulk crystal's tunnelling.", "An element's sites are numbered in the order in which the structure lists them.", "The heat capacity and the diffusivity too are the vibrations' alone.", "The supercells' electrons are smeared by 0.2 eV, which weakens any anomaly that comes from the Fermi surface.", "Wavevectors q are in the reciprocal axes of the conventional cell.", "The values leave out spin–orbit coupling.", "The remaining notes are on the crystal's structure and ground state.", "r²SCAN can give a metal moments that are too large, or that the real one lacks, and can choose the wrong order.", "r²SCAN's large moments on Mn made several metals' volumes over 5% too large in our tests."], "caution": "Some of these results are doubtful; see the notes after them.", "values": {"conductivity_W_per_m_K": 3.1, "conductivity_by_axis_W_per_m_K": {"a": 3.7, "b": 3.7, "c": 1.9}, "isotopically_pure_conductivity_W_per_m_K": 3.1, "conductivity_in_100_nm_grains_W_per_m_K": 2.3, "conductivity_by_axis_within_one_100_nm_grain_W_per_m_K": {"a": 3.0, "b": 3.0, "c": 1.2}, "frequency_below_which_heat_is_carried_in_100_nm_grains_cm-1": {"50%": 68, "90%": 208}, "percent_of_heat_by_the_lowest_three_branches_in_100_nm_grains": 49, "lattice_thermal_diffusivity_mm2_per_s": 1.6, "isochoric_heat_capacity_MJ_per_m3_K": 1.94, "heat_carriers": {"median_free_path_nm": 15, "median_speed_km_per_s": 2.1, "median_lifetime_ps": 8.1, "percent_of_heat_capacity_that_carries_half_the_heat": 1.9}, "heat_carriers_along_the_best_direction": {"median_speed_km_per_s": 1.6, "median_lifetime_ps": 7.0, "percent_of_heat_capacity_that_carries_half_the_heat": 1.7}, "heat_carriers_along_the_worst_direction": {"median_speed_km_per_s": 1.7, "median_lifetime_ps": 21, "percent_of_heat_capacity_that_carries_half_the_heat": 0.17}, "frequency_below_which_heat_is_carried_cm-1": {"50%": 58, "90%": 189}, "percent_of_heat_by_frequency_cm-1": {"0 to 25": 18, "25 to 50": 26, "50 to 75": 23, "75 to 100": 10, "100 to 125": 6, "125 to 150": 1, "150 to 175": 3, "175 to 200": 3, "200 to 225": 3, "225 to 250": 1, "over 250": 4}, "percent_of_heat_by_branch": {"1": 21, "2": 19, "3": 19, "4": 8, "5": 5, "6": 4, "7 to 27": 24}, "modes_that_carry_the_most_heat": [{"branch": 3, "at": "q = (1/13, 0, 0)", "equivalent_wavevectors": 4, "frequency_cm-1": 28, "speed_km_per_s": 4.4, "lifetime_ps": 29, "percent_of_heat": 3.4}, {"branch": 2, "at": "q = (1/13, 0, 0)", "equivalent_wavevectors": 4, "frequency_cm-1": 19, "speed_km_per_s": 2.9, "lifetime_ps": 58, "percent_of_heat": 3.0}, {"branch": 3, "at": "q = (1/13, 0, 1/3)", "equivalent_wavevectors": 8, "frequency_cm-1": 36, "speed_km_per_s": 4.2, "lifetime_ps": 17, "percent_of_heat": 2.9}, {"branch": 1, "at": "q = (1/13, 0, 1/3)", "equivalent_wavevectors": 8, "frequency_cm-1": 19, "speed_km_per_s": 2.2, "lifetime_ps": 60, "percent_of_heat": 2.9}, {"branch": 3, "at": "q = (0, 0, 1/3)", "equivalent_wavevectors": 2, "frequency_cm-1": 21, "speed_km_per_s": 3.7, "lifetime_ps": 81, "percent_of_heat": 2.9}, {"branch": 1, "at": "q = (1/13, 0, 0)", "equivalent_wavevectors": 4, "frequency_cm-1": 16, "speed_km_per_s": 2.6, "lifetime_ps": 65, "percent_of_heat": 2.7}, {"branch": 2, "at": "q = (1/13, 0, 1/3)", "equivalent_wavevectors": 8, "frequency_cm-1": 24, "speed_km_per_s": 2.8, "lifetime_ps": 33, "percent_of_heat": 2.5}, {"branch": 1, "at": "q = (1/13, 1/13, 1/3)", "equivalent_wavevectors": 8, "frequency_cm-1": 25, "speed_km_per_s": 2.3, "lifetime_ps": 33, "percent_of_heat": 1.5}], "heat_capacity_weighted_anharmonic_linewidth_percent_of_frequency": 2.8, "cubic_forces_at_classical_thermal_displacements_percent_of_harmonic": 20, "four_phonon_percent_of_heat_carrying_phonons_scattering": 10, "tunnelling_percent_of_conductivity": 5}, "structure": {"cell": {"a": 4.228, "c": 20.055}, "sites": [["Sr", "4e", 0, 0, 0.4199], ["Mn", "2a", 0, 0, 0], ["Mn", "4d", 0, 0.5, 0.25], ["Sb", "4e", 0, 0, 0.1648], ["O", "4c", 0, 0.5, 0]], "relaxed_in": "r²SCAN", "starting_structure": "a calculated one from the Materials Project"}, "ground_state": {"method": "r²SCAN", "program": "dft", "energy_above_hull_meV_per_atom": 0, "magnetic_order": "antiferromagnetic"}, "notes_on_the_results": {"notes": ["The forces are those of the antiferromagnetic state that was calculated, at 0 K. Its spins then have less symmetry than the crystal, so the fit averages the force constants over their domains, and misses the harmonic forces by 1.4%. Heat that the spins carry is left out, and so is their scattering of phonons. That scattering would lower the lattice's part, above all where the spins are disordered.", "The conductivity would be 11% higher without four-phonon scattering, and 2% lower in the relaxation-time approximation.", "Our own correction for the longest sound waves, which phono3py's mesh samples poorly, gives 11% of the conductivity.", "Tunnelling isn't calculated again for the mean values without four-phonon scattering, with one isotope of each element and in grains, but is held at 0.16 W/(m K).", "By the fitted force constants, the lowest optical mode at Γ is 73 cm⁻¹, moving the atoms mostly perpendicular to c, with 55% of its kinetic energy on Sb, 32% on Sr and 13% on Mn (13% on Mn2); and the lowest mode of the waves that double the cell, at the zone-boundary point q = (0, 0, 1), is 42 cm⁻¹, moving the atoms mostly perpendicular to c, with 58% of its kinetic energy on Sb, 30% on Mn (30% on Mn2) and 12% on Sr.", "A separate calculation of its harmonic spectrum, by frozen waves, found no imaginary mode at its own wavevectors.", "The remaining notes are on the crystal's structure and ground state.", "In its magnetic order, a distortion strains the crystal by up to 0.3% and shifts atoms by up to 0.01 Å, which is averaged out in the structure that is given."]}, "run_times": {"this_property": ["Drawing of randomly displaced supercells: 1 s on 4 vCPUs (AMD EPYC).", "r²SCAN single point, 50 runs (spin-polarised): from 77 s (54 atoms, 24 k-points) to 8.5 min (90 atoms, 32 k-points) on 16 vCPUs (AMD EPYC), summing to 2.7 h.", "phono3py and FourPhonon, phonon Boltzmann transport with three-phonon scattering and randomly sampled four-phonon processes, after a fit of force constants to given forces (9 atoms, 1,014 three-phonon q-points): 4.0 min on 16 vCPUs (Intel Xeon).", "Together these used 45 vCPU-hours."]}}